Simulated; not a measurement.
{"formula": "Sr2SeS", "space_group": "P4/mmm", "property": "Seebeck coefficient against doping and temperature", "of": {"carriers": "holes"}, "method": {"name": "Boltzmann equation at a constant relaxation time, on r²SCAN's bands with spin–orbit coupling and without rVV10", "program": "The DFT code and BoltzTraP2 26.3.1", "known_error": "In our only tests with gaps over 1 eV in r²SCAN, on three oxides and TiCoSb, whose gaps reach 2.2 eV, it fell short of all 14 measured coefficients, typically by a third."}, "notes": ["BoltzTraP2 interpolated the bands from 162 k-points that symmetry leaves distinct, and misses further points near the edges by about 1 meV.", "Each mass is that of one parabolic band with as many holes and the same conductivity or Seebeck coefficient.", "The values without an axis are for grains of all orientations side by side.", "While one sign of carrier conducts, the coefficient depends on how the relaxation time changes with energy, and not on its length. The second set of values has scattering in proportion to the density of states, which in doped crystals missed measurements by more, nearly always falling short, and sometimes had the wrong sign.", "Doping only moves the Fermi level in the static crystal's bands, which is crude at 10²¹ per cm³. Phonon drag and polarons are left out, and whether the crystal can be so doped or so heated isn't calculated.", "The remaining notes are on the crystal's structure and ground state.", "The gap in r²SCAN+rVV10 is typically 20 to 30% too narrow, by our tests."], "caution": "Some of these results are doubtful; see the notes after them.", "values": {"net_doping_per_cm3": [1e+18, 1e+19, 1e+20, 1e+21], "seebeck_coefficient_microvolt_per_K": {"300 K": [509, 315, 141, 50], "600 K": [615, 418, 230, 99], "900 K": [688, 490, 298, 145]}, "seebeck_coefficient_with_scattering_by_density_of_states_microvolt_per_K": {"300 K": [429, 240, 89, 10], "600 K": [538, 341, 158, 32], "900 K": [600, 402, 211, 59]}, "seebeck_coefficient_by_axis_microvolt_per_K": {"a": {"300 K": [503, 309, 139, 50], "600 K": [613, 416, 228, 99], "900 K": [687, 489, 297, 145]}, "c": {"300 K": [525, 328, 146, 49], "600 K": [621, 424, 234, 99], "900 K": [691, 494, 301, 146]}}, "conductivity_over_relaxation_time_1e18_per_ohm_m_s": {"300 K": [0.035, 0.35, 3.3, 24], "600 K": [0.031, 0.31, 2.9, 24], "900 K": [0.027, 0.27, 2.6, 22]}, "conductivity_over_relaxation_time_by_axis_1e18_per_ohm_m_s": {"a": {"300 K": [0.038, 0.38, 3.5, 25], "600 K": [0.032, 0.32, 3.1, 24], "900 K": [0.028, 0.28, 2.7, 23]}, "c": {"300 K": [0.029, 0.29, 3.0, 23], "600 K": [0.027, 0.27, 2.7, 22], "900 K": [0.025, 0.25, 2.4, 21]}}, "fermi_level_below_the_valence_band_top_eV": {"300 K": [-0.08, -0.02, 0.06, 0.25], "600 K": [-0.23, -0.11, 0.02, 0.23], "900 K": [-0.41, -0.23, -0.04, 0.2]}, "conductivity_mass_in_electron_masses": {"300 K": [0.8, 0.81, 0.86, 1.2], "600 K": [0.92, 0.92, 0.96, 1.2], "900 K": [1.0, 1.0, 1.1, 1.3]}, "seebeck_mass_in_electron_masses": {"300 K": [1.1, 1.1, 1.2, 1.7], "600 K": [1.3, 1.3, 1.3, 1.8], "900 K": [1.5, 1.5, 1.6, 1.9]}, "highest_power_factor_over_relaxation_time_1e10_W_per_m_K2_s": {"300 K": 6.5, "600 K": 23, "900 K": 47}, "doping_at_that_power_factor_per_cm3": {"300 K": 1e+20, "600 K": 1e+21, "900 K": 1e+21}, "seebeck_coefficient_at_that_power_factor_microvolt_per_K": {"300 K": 136, "600 K": 99, "900 K": 145}, "with_a_coefficient_of_at_least_100_microvolt_per_K": {"highest_power_factor_over_relaxation_time_1e10_W_per_m_K2_s": {"600 K": 23}, "doping_at_that_power_factor_per_cm3": {"600 K": 1e+21}, "seebeck_coefficient_at_that_power_factor_microvolt_per_K": {"600 K": 100}}, "gap_of_these_bands_eV": 2.65}, "structure": {"cell": {"a": 4.337, "c": 6.133}, "sites": [["Sr", "1a", 0, 0, 0], ["Sr", "1d", 0.5, 0.5, 0.5], ["Se", "1b", 0, 0, 0.5], ["S", "1c", 0.5, 0.5, 0]], "relaxed_in": "r²SCAN+rVV10", "starting_structure": "a calculated one from the Open Quantum Materials Database"}, "ground_state": {"method": "r²SCAN+rVV10", "program": "dft", "energy_above_hull_meV_per_atom": 14, "magnetic_order": "none"}, "notes_on_the_results": {"notes": ["The bands have a gap of 2.65 eV, against a gap of 2.75 eV without spin–orbit coupling.", "Within 0.3 eV of their top, the valence bands have maxima at Γ (one valley), at Γ (one valley, 0.02 eV lower) and at Γ (one valley, 0.27 eV lower).", "The highest power factor is sought among the dopings of 10¹⁷ to 10²¹ per cm³ that give the coefficient the carriers' own sign, and leave the Fermi level within 0.5 eV of the gap. At 600 and 900 K it is still rising at one of those limits. At 600 K its coefficient is under 100 μV/K in size, so the carriers' own conduction of heat would leave a poor thermoelectric.", "The remaining notes are on the crystal's structure and ground state.", "Another structure of this formula, one from the Materials Project in space group R-3m, lies 8 meV per atom below the crystal."]}, "run_times": {"this_property": ["r²SCAN single point, 2 runs (4 atoms): 5 s (72 k-points) and 8 s (360 k-points) on 4 vCPUs (AMD EPYC).", "r²SCAN single point with band energies, 2 runs (4 atoms, 72 k-points): 4 s (bands at 13 k-points) and 8 s (bands at 78 k-points) on 4 vCPUs (AMD EPYC).", "r²SCAN+SOC single point with band energies, 2 runs (4 atoms, 72 k-points): 18 s (bands at 48 k-points) and 26 s (bands at 64 k-points) on 4 vCPUs (Intel Xeon).", "r²SCAN+SOC single point with band energies (4 atoms, 72 k-points, bands at 82 k-points): 8 s on 16 vCPUs (Intel Xeon).", "BoltzTraP2, band interpolation and Boltzmann transport (4 atoms, 7 bands, 162 irreducible k-points): 9 s on 4 vCPUs (AMD EPYC).", "BoltzTraP2, band interpolation and search for valleys (4 atoms, 7 bands, 162 irreducible k-points): 5 s on 4 vCPUs (AMD EPYC).", "Together these used 7.7 vCPU-minutes."]}}